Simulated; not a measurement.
{"formula": "Nb3Co2Si", "space_group": "Fd-3m", "property": "magnetic moments under pressure", "method": {"name": "r²SCAN, from cells of slightly less and more volume with the shape and atoms relaxed, at 0 K", "program": "dft", "known_error": "In our tests of r²SCAN on three strongly magnetic metals, the net moment's fall with pressure was within 12% of the measured one in two of them, but three times too small in YFe₂, and in 29 crystals whose d ln m/d ln V was 1 or more, another meta-GGA found no magnetic order in half, and typically differed by a factor of two in the rest."}, "notes": ["The remaining notes are on the crystal's structure and ground state.", "r²SCAN puts the magnetic metals Cr, Fe and Co too low in energy beside many of their compounds, so one that has been made can seem unstable, most of all where that element is among its competing phases.", "r²SCAN can give a metal moments that are too large, or that the real one lacks, and can choose the wrong order."], "structure": {"origin_choice": 2, "cell": {"a": 11.143}, "sites": [["Nb", "48f", 0.4234, 0.125, 0.125], ["Co", "32e", 0.2057, 0.2057, 0.2057], ["Si", "16c", 0, 0, 0]], "relaxed_in": "r²SCAN", "starting_structure": "a calculated one from the Materials Project"}, "values": {"log_moment_slope_with_log_volume": 1.89, "hydrostatic_bulk_modulus_GPa": 202}, "ground_state": {"method": "r²SCAN", "program": "dft", "energy_above_hull_meV_per_atom": 64, "magnetic_order": "ferromagnetic"}, "notes_on_the_results": {"notes": ["With 2% less and more volume (steps of 0.02 in ln V), and the shape and atoms relaxed, in the same magnetic order, the pressure changes by +4.22 and −3.86 GPa, which is a bulk modulus of 202 GPa.", "The integral of the spin density's size, which is 0.53 μB per atom, changes by −3.82% when squeezed and by +3.76% when stretched, so d ln m/d ln V is 1.89. The net moment changes by −0.057 and +0.053 μB per formula unit."]}, "run_times": {"this_property": ["r²SCAN relaxation in a fixed cell, 3 runs (24 atoms, 7×7×7 k-mesh, spin-polarised): from 37 s (3 steps) to 49 s (4 steps) on 16 vCPUs (AMD EPYC), summing to 2.1 min."]}}